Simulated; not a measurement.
{"formula": "Ca3WO6", "space_group": "P2_1/c", "property": "a calculation that gave no result", "of": {"calculation": "a search for hops in a learned potential", "settings": {"ion": "O", "by": "interstitial"}}, "method": {"name": "a search for hops in a learned potential, for the crystal as relaxed in r²SCAN", "program": "UPET 0.3.1, and the DFT code"}, "notes": ["The remaining notes are on the crystal's structure and ground state.", "A real form can lie above another if it is made at high pressure or temperature. DFT can also misrank two forms, as r²SCAN puts rutile above anatase, and hcp Co above bcc.", "In a wide-gap oxide of Ti, V, Nb, Ta, Mo or W, the gap in r²SCAN is typically 0 to 15% below the measured edge of absorption, by our tests."], "caution": "The crystal's structure or ground state is in some doubt; see the notes after the results.", "structure": {"cell": {"a": 5.527, "b": 5.814, "c": 9.693, "beta": 124.47}, "sites": [["Ca", "2a", 0, 0, 0], ["Ca", "4e", 0.2265, 0.0586, 0.7431], ["W", "2d", 0.5, 0, 0.5], ["O", "4e", 0.1658, 0.1755, 0.4496], ["O", "4e", 0.2609, 0.7251, 0.4279], ["O", "4e", 0.3912, 0.0545, 0.2753]], "relaxed_in": "r²SCAN", "starting_structure": "a measured one from the Crystallography Open Database"}, "ground_state": {"method": "r²SCAN", "program": "dft", "energy_above_hull_meV_per_atom": 8, "magnetic_order": "none"}, "notes_on_the_results": {"notes": ["No barrier is given for interstitial O, since the search in the learned potential failed to reach the saddle of a hop that may decide the barrier, and a second search, in PET-OMat, gave no sound path either. So DFT had no sound path to calculate. The search ran in the learned potential PET-MAD, in a supercell of 80 atoms that repeats every 11.1 Å, with the crystal's lattice held. The interstitial and its saddles were then relaxed again in a cell of 320 atoms (16.0 Å), whose energies are given. The potential has no notion of charge. The interstitial can rest in several forms. Form A is at (0.60, 0.05, 0.02), with 1 O at 1.47 Å. Form B, which is 0.27 eV higher, is at (0.35, 0.76, 0.05), with 1 W at 2.03 Å and 1 O at 1.46 Å. Form C, which is 0.27 eV higher, is at (0.70, 0.41, 0.23), with 1 W at 2.02 Å and 1 O at 1.47 Å. Form D, which is 0.32 eV higher, is at (0.52, 0.16, 0.03), with 1 W at 2.05 Å and 1 O at 1.44 Å. Energies are counted from the interstitial's lowest form. The interstitial's lowest hops are one from form A to form B, in which 2 atoms move together, by 1.20 and 0.96 Å, with its saddle at 0.64 eV (0.94 in the smaller cell); one from form A to form C, in which 2 atoms move, but not in step, by 2.23 and 2.00 Å, at 0.70 eV; one from form B to form D, in which 2 atoms move together, by 1.11 and 0.96 Å, at 0.87 eV; one from form B to form C, in which 2 atoms move together, by 2.00 and 0.96 Å, at 0.98 eV in the smaller cell; one from form A to form C, in which 2 atoms move together, by 2.00 and 1.20 Å, at 0.99 eV in the smaller cell. A saddle that is given only for the smaller cell couldn't be followed into the larger. Of 40 candidate hops, 8 were followed to a saddle. As the potential relaxes them, without DFT, the hops that it followed to a saddle cross the crystal along b at 1.03 eV, which is at best an upper limit. That figure doesn't count as a value. Halfway along, and roughly relaxed by the potential in the smaller cell, one hop whose saddle wasn't reached lies at 0.40 eV. The search broke down there, so that is no result. Its band had its highest image at 29.80 eV when given up, which is no result either. The search was then repeated with PET-OMat as the potential. As the potential relaxes them, without DFT, the hops that it followed to a saddle cross the crystal along b at 0.70 eV, which is at best an upper limit. That figure doesn't count as a value. Halfway along, and roughly relaxed by the potential in the smaller cell, 2 hops whose saddles weren't reached lie at 0.29 eV (though its saddle is probably over 0.36) and 0.33 eV (though its saddle is probably over 0.36). The search broke down there, so that is no result. Their bands had their highest images at 5.02 eV and 10.60 eV when given up, which is no result either. Every barrier, place, length and energy here, but the perfect crystal's, comes from structures that the learned potential relaxed and DFT didn't. Fixed settings of the search for hops, unless a run says otherwise: BFGS relaxes the defect's forms to 0.015 eV/Å or for 150 steps, whichever comes first. Each hop is first relaxed halfway along, in up to 5 of the roomiest ways past the atoms in between. Only hops that may bear on a barrier, and a few more, get a band, by one of those ways. Another way gets one only if its middle lies below that band's top, so a lower way can be missed. A band starts with 5 to 9 images between its ends, and has springs of 1 eV/Å² and the improved tangent. FIRE moves it to 0.3 eV/Å or for 25 steps, and then, with its top image climbing and looser limits for the others, to 0.04 eV/Å or for 80 steps. A band that passes a resting place is split there. A top image that hasn't settled is then moved on its own, by BFGS. A hop is given up if its ends relax to other places, if over 0.12 eV/Å is left on its top image, or if an atom jumps over 2.2 Å between images. In a larger cell BFGS relaxes each form and saddle to 0.01 eV/Å or for 110 steps, with a saddle kept from moving along its band. Any band still running 120 minutes into the search is stopped, and so is any relaxation at 180 minutes. Within one search, any second potential only recalculates the energies, with no atom moved, and its figures aren't given here.", "The remaining notes are on the crystal's structure and ground state.", "The crystal lies 8 meV per atom above another structure of this formula, one from the Materials Project in space group R-3."]}, "run_times": {"this_calculation": ["The learned potential PET-MAD, relaxations and nudged elastic bands for an interstitial's hops, then single points of the smaller cell in PET-OMat (81 atoms, at least 8 paths, minima and saddles relaxed again with 321 atoms): 2.1 h on 16 vCPUs (AMD EPYC).", "The learned potential PET-OMat, relaxations and nudged elastic bands for an interstitial's hops, then single points of the smaller cell in PET-MAD (81 atoms, at least 15 paths, minima and saddles relaxed again with 321 atoms): 1.8 h on 16 vCPUs (AMD EPYC).", "Together these used 61 vCPU-hours."]}}